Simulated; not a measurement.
{"case": "Si in place of Ga at the interface of ErAs(001) on GaAs(001), ending in As", "method": "The results below are calculated by density functional theory, and not measured. Each follows the name of its functional. The learned potential PET-MAD relaxed 82 starting structures. From its lowest and displacements of the best, r²SCAN in our DFT code (PAW, 500 eV, Gaussian smearing of 0.1 eV) relaxed 13 to 0.02 eV/Å on a shifted 3×3 k-mesh, and gave the listed sites' values on 5×5. The slab has a dipole correction. Its two ends are held, at the distance that PET-MAD's relaxation or else the clean cell gave, unless r²SCAN's stress across it was over 0.3 GPa and so reset that. HSE06, also in our DFT code, ran on the whole cell at r²SCAN's structures. Its value is its difference from r²SCAN on 2×2, added to r²SCAN's. Band edges are the bulk crystal's in the same functional, placed in the cell by the potential at its atoms. For the lower density, only each region's lowest site, and any undistorted rival of a distorted one, were relaxed again by r²SCAN in a wider cell, with spin where they had it and values on 3×3. The meshes leave a change of under about 0.03 eV between the densities unresolved. Er is trivalent, with its 4f shell in the core, and PET-MAD was given Y in its place. A site has spin only where a moment is given. Nothing has spin–orbit coupling.", "check_against_measurements": "Too few measurements were found to check this method on compounds: r²SCAN missed 5 measured shifts of the barrier, all but one by hydrogen at an unknown density, by 0.06 eV (root mean square), against 0.14 eV for guessing no change. At contacts on Si and Ge the same method failed its checks of both segregation energies and shifts. No measurement tested a segregation or partition energy at a contact on a compound, which site is lowest, the barriers themselves, or any value in HSE06 or at the lower density.", "numerical_checks": "In 24 cases at contacts, r²SCAN single points in VASP came within 0.08 eV of our DFT code's for one segregation energy each and any shift, and a finer k-mesh moved those by up to 0.04 eV. A longer search found no lower site for that energy but for a form of Se in Si that only a dense sheet can take. A slab thinner by a fifth moved four dopants' energies at one contact by up to 0.07 eV from the semiconductor's interior and 0.13 eV from the metal's.", "limits": "This is one ordered interface at 0 K, with one dopant atom in each cell. It has no steps, dislocations, vacancies, clusters or second phases, which can dominate a real sample, and nothing tests whether so much of the dopant would dissolve.", "interface": "Calculated figures here are r²SCAN's, unless another method is named. ErAs (rock salt, space group Fm-3m, with a = 5.74 Å before straining) is laid with its (001) face on GaAs(001), and its [1 0 0] direction along the semiconductor's [1 0 0]. The semiconductor has r²SCAN's own lattice, and the contact is strained to fit it, by −1.3% both along that direction and across it. That leaves it under a mean compression of 2.3 GPa, which a relaxed film lacks. That stress raises a dopant's energy inside the contact by about 0.07 eV for each 5 Å³ that it adds, and does the opposite for one that shrinks the crystal. The GaAs ends in a plane of 4 As, with 2 bonds between those atoms. The next plane has 4 Er and 4 As, and the one over it 4 Er and 4 As. The bonds from the semiconductor to the contact, up to 1.2 times the sum of the covalent radii, are 4 As–Er of 2.95 Å. The slab has 28 Å of the semiconductor under 14 Å of the contact. The contact's far face is held on the strained crystal's sites, and is bare. Hydrogen closes 6 of the 8 bonds of the semiconductor's far face, and lone pairs fill the rest. In r²SCAN the Fermi level lies in or close to the valence band, so carriers bend the bands, by 0.11 eV between a depth of 8 Å and where the barrier is read. The learned potential PET-MAD searched over where each crystal ends and how the two lie, and r²SCAN relaxed 4 of its lowest structures. The lowest of those was taken, with chemical potentials in the middle of their range, but one that ends in Ga ties with it, and may have a very different barrier. Short anneals with that potential then found no lower arrangement of the same atoms. Er has its 4f shell in the core, and in that search the learned potential treated it as yttrium. The search may have missed a lower structure, and kept only abrupt ones, so any mixing or further reaction of the two crystals is left out. The structure wasn't compared with a measured one.", "definitions": "The segregation energy is that of the cell with Si on the lowest site found at the interface, less that with it on the lowest found in one side's interior, both in place of Ga. It is negative where the dopant prefers the interface, which reaches from about 6.0 Å under the boundary to 2.9 Å over it. The boundary is the height at which GaAs, below, meets ErAs. The energies in sites count from that lowest site at the interface. Every cell is neutral and has one dopant, so in an interior too the dopants form a sheet. Its carriers can pass to the other side, 1 to 2 nm away, so that reference isn't a bulk crystal's at a set Fermi level. The shift is the doped cell's barrier for electrons less the clean cell's, from the electrostatic potential at the deep atoms of each side, so that it includes any band bending in the first 1 to 2 nm. The barrier for holes changes by as much the other way. A barrier lies between the Fermi level and a band edge of bulk GaAs, and is negative where the Fermi level is in that band. Si was also tried in place of Er, with DFT only where the potential put that near the lowest. Sites that replace different atoms are compared at the chemical potentials that the crystals GaAs and ErAs set. It wasn't tried in place of As or as an interstitial, where it may lie lower.", "warnings": ["HSE06 had a coarse k-mesh here, on which other contacts' shifts were up to about 0.1 eV off.", "Inside GaAs the dopant trades some charge with ErAs, which lowers that reference by an amount that depends on its depth and density.", "Some of these results are doubtful; see the notes after them."], "dopant_density_in_1e14_per_cm2": 1.56, "segregation_energy_eV": {"from the interior of GaAs": {"r2SCAN": -1.03, "HSE06": -1.1}}, "electron_barrier_shift_eV": {"r2SCAN": -0.51, "HSE06": -0.59}, "lowest_site_at_the_interface": {"relaxed_in": "r2SCAN", "place": "the second atomic layer of GaAs", "sort": "in place of Ga", "height_over_the_boundary_A": -2.8, "neighbours": "4 As at 2.37 to 2.47 Å", "replaces_atom": 74}, "barriers_eV": {"r2SCAN": {"clean": {"for electrons": 0.99, "for holes": -0.03}, "doped": {"for electrons": 0.48, "for holes": 0.48}}, "HSE06": {"clean": {"for electrons": 1.33, "for holes": 0.02}, "doped": {"for electrons": 0.74, "for holes": 0.61}}}, "at_a_lower_density_in_r2SCAN": {"dopant_density_in_1e14_per_cm2": 0.78, "segregation_energy_eV": {"from the interior of GaAs": -0.67}, "electron_barrier_shift_eV": -0.07, "neighbours_at_the_interface": "4 As at 2.36 to 2.46 Å"}, "sites": [{"relaxed_in": "r2SCAN", "place": "the interior of GaAs", "sort": "in place of Ga", "height_over_the_boundary_A": -14.1, "neighbours": "4 As at 2.40 to 2.42 Å", "replaces_atom": 39, "counts_as_the_interface": false, "energy_eV": {"r2SCAN": 1.03, "HSE06": 1.1}, "raises_the_upper_ends_levels_against_the_lowers_by_eV": {"r2SCAN": 1.54}}, {"relaxed_in": "r2SCAN", "place": "the sixth atomic layer of GaAs", "sort": "in place of Ga", "height_over_the_boundary_A": -8.5, "neighbours": "4 As at 2.39 to 2.42 Å", "replaces_atom": 43, "counts_as_the_interface": false, "energy_eV": {"r2SCAN": 0.58}, "raises_the_upper_ends_levels_against_the_lowers_by_eV": {"r2SCAN": 1.41}}, {"relaxed_in": "r2SCAN", "place": "the fourth atomic layer of GaAs", "sort": "in place of Ga", "height_over_the_boundary_A": -5.8, "neighbours": "4 As at 2.35 to 2.39 Å", "replaces_atom": 72, "counts_as_the_interface": true, "energy_eV": {"r2SCAN": 0.09, "HSE06": 0.08}, "electron_barrier_shift_eV": {"r2SCAN": -0.95, "HSE06": -1.06}}, {"relaxed_in": "r2SCAN", "place": "the fourth atomic layer of GaAs", "sort": "in place of Ga", "height_over_the_boundary_A": -5.5, "neighbours": "4 As at 2.43 to 2.44 Å", "replaces_atom": 77, "counts_as_the_interface": true, "energy_eV": {"r2SCAN": 0.52}, "electron_barrier_shift_eV": {"r2SCAN": -0.99}}, {"relaxed_in": "r2SCAN", "place": "the second atomic layer of GaAs", "sort": "in place of Ga", "height_over_the_boundary_A": -2.8, "neighbours": "4 As at 2.37 to 2.47 Å", "replaces_atom": 74, "counts_as_the_interface": true, "energy_eV": {"r2SCAN": 0.0, "HSE06": 0.0}, "electron_barrier_shift_eV": {"r2SCAN": -0.51, "HSE06": -0.59}}], "change_in_an_electrons_potential_energy": {"about": "In r²SCAN, with the dopant on that lowest site: the median over the other atoms in slices of 4 Å, against the deep atoms of GaAs.", "height_over_the_boundary_A": [-29, -25, -22, -18, -14, -10, -6, -2, 1, 6, 10, 14], "eV": [0.01, 0.01, 0.01, 0.0, -0.03, -0.07, -0.14, -0.14, 0.4, 0.48, 0.5, 0.51]}, "structures": {"about": "Cartesian positions in Å, both relaxed in r²SCAN. The doped one has the lowest site at the interface, and began from PET-MAD's relaxed structure. Atoms count from 1.", "cell": [[8.0141, 0.0, 0.0], [0.0, 8.0141, 0.0], [0.0, 0.0, 59.6253]], "boundary_z": 37.29, "held_atoms": [1, 2, 8, 9, 15, 16, 22, 23, 29, 30, 31, 32, 33, 34, 113, 114, 121, 122, 129, 130, 137, 138], "clean": ["As 4.004 6.075 7.397", "Ga 6.181 2.032 9.004", "As 6.007 4.030 10.416", "Ga 8.011 8.000 11.833", "As 8.011 2.010 13.235", "Ga 2.009 6.019 14.669", "As 2.000 0.008 16.087", "As 4.004 1.878 7.784", "Ga 5.834 6.039 9.004", "As 6.007 0.023 10.416", "Ga 8.011 4.034 11.834", "As 8.011 6.018 13.265", "Ga 1.991 2.012 14.669", "As 2.000 4.015 16.087", "As 8.010 5.882 7.784", "Ga 1.827 2.024 9.002", "As 2.000 4.023 10.414", "Ga 4.003 0.026 11.834", "As 4.003 2.010 13.265", "Ga 5.998 6.018 14.665", "As 6.007 0.007 16.082", "As 8.010 2.061 7.396", "Ga 2.174 6.031 9.002", "As 2.000 0.016 10.414", "Ga 4.003 3.993 11.833", "As 4.002 6.017 13.234", "Ga 6.016 2.011 14.665", "As 6.007 4.014 16.082", "H 4.010 4.567 7.264", "H 4.009 0.514 7.143", "H 4.001 2.666 6.505", "H 8.004 4.514 7.150", "H 0.000 6.662 6.500", "H 8.004 0.553 7.273", "Ga 4.006 4.012 17.502", "As 4.007 6.018 18.917", "Ga 6.008 2.011 20.344", "As 6.007 4.014 21.764", "Ga 0.007 0.006 23.172", "As 0.014 2.010 24.587", "Ga 2.000 6.017 26.042", "As 2.000 0.006 27.472", "Ga 4.054 4.013 28.843", "Ga 4.006 0.010 17.502", "As 4.007 2.011 18.921", "Ga 6.006 6.018 20.344", "As 6.007 0.007 21.764", "Ga 0.007 4.014 23.172", "As 0.014 6.017 24.588", "Ga 2.000 2.010 26.042", "As 2.000 4.013 27.472", "Ga 4.054 0.006 28.843", "Ga 8.008 4.017 17.502", "As 8.007 6.018 18.921", "Ga 1.999 2.011 20.329", "As 2.000 4.014 21.743", "Ga 3.993 0.007 23.172", "As 3.986 2.010 24.588", "Ga 6.007 6.017 25.972", "As 6.007 0.006 27.374", "Ga 7.960 4.013 28.844", "Ga 8.008 0.005 17.502", "As 8.007 2.011 18.917", "Ga 2.001 6.018 20.329", "As 2.000 0.007 21.742", "Ga 3.993 4.014 23.172", "As 3.986 6.017 24.587", "Ga 6.007 2.010 25.972", "As 6.007 4.013 27.374", "Ga 7.960 0.006 28.844", "As 7.930 6.017 30.259", "Ga 2.000 2.009 31.519", "As 1.999 4.013 32.863", "Ga 3.802 0.005 34.507", "As 3.252 2.009 35.857", "As 4.084 6.017 30.259", "Ga 6.007 2.009 31.838", "As 6.006 4.013 33.315", "Ga 0.196 0.005 34.507", "As 0.739 2.009 35.859", "Er 7.997 6.015 38.702", "As 5.990 0.005 38.683", "Er 5.990 4.012 41.566", "As 3.986 6.016 41.634", "Er 3.983 6.015 38.702", "As 1.983 0.004 38.810", "Er 1.983 4.012 41.625", "As 7.994 6.016 41.633", "As 7.930 2.010 30.259", "Ga 2.000 6.016 31.519", "As 1.999 0.006 32.863", "Ga 3.802 4.013 34.507", "As 3.252 6.016 35.857", "As 4.084 2.010 30.259", "Ga 6.007 6.016 31.838", "As 6.006 0.006 33.315", "Ga 0.196 4.012 34.507", "As 0.739 6.016 35.859", "Er 7.997 2.008 38.702", "As 5.990 4.012 38.683", "Er 5.990 0.006 41.566", "As 3.986 2.009 41.634", "Er 3.982 2.008 38.702", "As 1.983 4.012 38.810", "Er 1.983 0.005 41.625", "As 7.994 2.009 41.633", "Er 7.988 6.016 44.492", "As 5.989 0.005 44.500", "Er 5.988 4.013 47.381", "As 3.984 6.017 47.388", "Er 3.984 2.010 50.260", "As 1.980 4.013 50.283", "Er 1.979 0.007 53.125", "As 7.990 2.010 53.125", "Er 7.989 2.009 44.491", "As 5.989 4.012 44.500", "Er 5.989 0.006 47.381", "As 3.985 2.009 47.388", "Er 3.984 6.017 50.259", "As 1.980 0.006 50.283", "Er 1.979 4.014 53.125", "As 7.990 6.017 53.125", "Er 3.989 6.016 44.491", "As 1.982 0.005 44.519", "Er 1.981 4.013 47.390", "As 7.992 6.016 47.388", "Er 7.990 2.009 50.259", "As 5.987 4.013 50.280", "Er 5.986 0.007 53.125", "As 3.983 2.010 53.125", "Er 3.989 2.009 44.492", "As 1.982 4.012 44.519", "Er 1.981 0.006 47.390", "As 7.992 2.010 47.388", "Er 7.990 6.017 50.260", "As 5.987 0.006 50.280", "Er 5.986 4.014 53.125", "As 3.983 6.017 53.125"], "doped": ["As 4.004 6.075 7.390", "Ga 6.181 2.032 8.997", "As 6.000 4.029 10.409", "Ga 8.002 8.001 11.824", "As 7.997 2.010 13.225", "Ga 1.992 6.019 14.658", "As 1.978 0.008 16.075", "As 4.004 1.878 7.778", "Ga 5.834 6.039 8.998", "As 6.000 0.024 10.409", "Ga 8.002 4.034 11.825", "As 7.997 6.018 13.256", "Ga 1.975 2.012 14.658", "As 1.977 4.015 16.075", "As 8.010 5.882 7.778", "Ga 1.827 2.024 8.995", "As 1.993 4.024 10.407", "Ga 3.994 0.027 11.826", "As 3.988 2.011 13.256", "Ga 5.982 6.018 14.654", "As 5.985 0.008 16.069", "As 8.010 2.061 7.389", "Ga 2.174 6.031 8.996", "As 1.993 0.016 10.407", "Ga 3.994 3.993 11.824", "As 3.988 6.017 13.225", "Ga 6.000 2.011 14.654", "As 5.986 4.015 16.070", "H 4.010 4.567 7.258", "H 4.009 0.514 7.136", "H 4.001 2.666 6.499", "H 8.004 4.514 7.144", "H 0.000 6.662 6.494", "H 8.004 0.553 7.267", "Ga 3.982 4.012 17.488", "As 3.978 6.019 18.902", "Ga 5.977 2.011 20.329", "As 5.970 4.015 21.747", "Ga -0.030 0.007 23.152", "As -0.028 2.012 24.566", "Ga 1.951 6.016 26.023", "As 1.948 0.007 27.449", "Ga 4.001 4.014 28.807", "Ga 3.983 0.010 17.488", "As 3.978 2.011 18.906", "Ga 5.974 6.019 20.329", "As 5.969 0.008 21.750", "Ga -0.029 4.015 23.150", "As -0.028 6.017 24.566", "Ga 1.951 2.013 26.023", "As 1.939 4.014 27.459", "Ga 4.008 0.008 28.804", "Ga 7.985 4.017 17.490", "As 7.977 6.019 18.908", "Ga 1.969 2.010 20.313", "As 1.965 4.015 21.725", "Ga 3.955 0.008 23.160", "As 3.942 2.014 24.575", "Ga 5.967 6.014 25.950", "As 5.962 0.008 27.343", "Ga 7.906 4.015 28.851", "Ga 7.984 0.005 17.488", "As 7.977 2.011 18.904", "Ga 1.971 6.019 20.313", "As 1.966 0.008 21.728", "Ga 3.954 4.014 23.154", "As 3.942 6.015 24.574", "Ga 5.967 2.015 25.949", "As 5.967 4.015 27.360", "Ga 7.906 0.008 28.815", "As 7.872 6.038 30.255", "Ga 1.960 2.022 31.486", "As 1.948 4.015 32.823", "Si 3.668 0.008 34.444", "As 3.219 1.967 35.808", "As 4.028 6.020 30.216", "Ga 5.925 2.029 31.811", "As 5.973 4.015 33.292", "Ga 0.112 0.008 34.560", "As 0.699 2.016 35.857", "Er 8.023 6.018 38.738", "As 6.014 0.008 38.660", "Er 6.005 4.015 41.568", "As 4.007 6.019 41.636", "Er 4.003 6.028 38.730", "As 2.002 0.008 38.807", "Er 2.000 4.015 41.604", "As 8.006 6.017 41.641", "As 7.872 1.991 30.255", "Ga 1.960 6.007 31.486", "As 1.919 0.008 32.849", "Ga 3.758 4.015 34.441", "As 3.219 6.062 35.808", "As 4.028 2.009 30.216", "Ga 5.925 6.000 31.811", "As 5.868 0.008 33.311", "Ga 0.173 4.015 34.490", "As 0.700 6.013 35.857", "Er 8.023 2.013 38.738", "As 6.010 4.015 38.658", "Er 6.006 0.008 41.571", "As 4.007 2.011 41.636", "Er 4.003 2.003 38.731", "As 2.021 4.015 38.772", "Er 1.999 0.008 41.617", "As 8.006 2.014 41.642", "Er 8.001 6.018 44.493", "As 6.000 0.008 44.501", "Er 5.994 4.015 47.379", "As 3.991 6.019 47.390", "Er 3.987 2.011 50.260", "As 1.983 4.014 50.283", "Er 1.979 0.007 53.125", "As 7.990 2.010 53.125", "Er 8.001 2.012 44.493", "As 5.999 4.015 44.501", "Er 5.994 0.008 47.380", "As 3.991 2.011 47.390", "Er 3.987 6.018 50.260", "As 1.983 0.007 50.284", "Er 1.979 4.014 53.125", "As 7.990 6.017 53.125", "Er 3.998 6.018 44.490", "As 1.993 0.008 44.521", "Er 1.988 4.015 47.386", "As 7.998 6.018 47.391", "Er 7.993 2.011 50.260", "As 5.990 4.014 50.281", "Er 5.986 0.007 53.125", "As 3.983 2.010 53.125", "Er 3.998 2.012 44.490", "As 1.994 4.015 44.516", "Er 1.987 0.008 47.388", "As 7.998 2.012 47.390", "Er 7.993 6.018 50.260", "As 5.990 0.007 50.281", "Er 5.986 4.014 53.125", "As 3.983 6.017 53.125"]}, "notes_on_the_results": {"warnings": ["In r²SCAN a site in the fourth atomic layer of GaAs is only 0.09 eV over the interface's lowest and gives a shift of −0.95 eV, so the shift hangs on which is taken.", "In r²SCAN the Fermi level of the clean cell lies at or past a band edge of GaAs. Carriers then limit the shift, which depends on the method's gap and the slab's thickness.", "In HSE06 the Fermi level of the clean cell lies at or past a band edge of GaAs. Carriers then limit the shift, which depends on the method's gap and the slab's thickness.", "In r²SCAN a site about halfway to the interior of GaAs differs from the like site there by −0.45 eV, so that reference depends on its depth or its neighbours.", "In r²SCAN the segregation energy from GaAs changes by +0.36 eV at the lower density, so the main value isn't a lone dopant's."]}, "run_times": ["r²SCAN relaxation in our DFT code, 14 runs (138 atoms): 448 to 882 s each on 16 vCPUs (AMD EPYC).", "search of the dopant's sites with the learned potential PET-MAD (138 atoms): 272 s on 16 vCPUs (AMD EPYC).", "r²SCAN single point in our DFT code, 8 runs (138 to 276 atoms): 351 to 1,163 s each on 32 vCPUs (AMD EPYC).", "r²SCAN single point in our DFT code, 10 runs (138 atoms): 119 to 946 s each on 16 vCPUs (AMD EPYC).", "HSE06 single point in our DFT code, 4 runs (138 atoms): 6,265 to 18,774 s each on 60 vCPUs (AMD EPYC, Intel Xeon).", "r²SCAN relaxation in our DFT code, 3 runs (276 atoms): 594 to 887 s each on 32 vCPUs (AMD EPYC).", "r²SCAN band edges of a bulk crystal in our DFT code, 2 runs (2 atoms): 5 to 7 s each on 16 vCPUs (AMD EPYC).", "HSE06 band edges of a bulk crystal in our DFT code (2 atoms): 8 s on 16 vCPUs (AMD EPYC)."]}